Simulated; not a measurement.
{"formula": "Sr2MgPt2Al", "space_group": "Ibam", "property": "Bader charges", "method": {"name": "r²SCAN, with Bader's analysis of the density", "program": "our DFT code", "known_error": "In our tests on over 100 crystals, our DFT code's and VASP's mean charges of an element differed by 0.01 e in the median, and by about 0.3 e at most, in perchlorates, where our DFT code's match a calculation with all the electrons."}, "notes": ["A Bader charge is not an oxidation state: in a salt it's usually smaller, and in an alloy it also counts how the atoms share the space.", "Our own script averages the atoms' charges, and gives any maximum of the density on a bond between two like atoms of a non-metal or metalloid to those atoms.", "Electrons between the atoms, as in an electride, count as an atom's unless the density has a maximum there.", "The values leave out spin–orbit coupling."], "structure": {"cell": {"a": 6.148, "b": 15.091, "c": 6.22}, "sites": [["Sr", "8j", 0.2462, 0.1731, 0], ["Mg", "4a", 0, 0, 0.25], ["Pt", "8j", 0.2273, 0.4039, 0], ["Al", "4b", 0.5, 0, 0.25]], "relaxed_in": "r²SCAN", "starting_structure": "a calculated one from the Alexandria database"}, "values": {"mean_charges_e": {"Sr": 1.31, "Mg": 1.5, "Pt": -2.92, "Al": 1.73}, "mean_basin_volumes_Å3": {"Sr": 21.3, "Mg": 6.7, "Pt": 43.3, "Al": 8.4}}, "ground_state": {"method": "r²SCAN", "program": "our DFT code", "energy_above_hull_meV_per_atom": 1, "magnetic_order": "none"}, "run_times": {"this_property": ["Our DFT code, r²SCAN single point with Bader charges (12 atoms, 320 k-points): 15 s on 16 vCPUs (AMD EPYC)."]}}